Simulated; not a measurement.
{"series": "The ions of ZrF₃₋ₙClₙ, in the gas", "what_changes": "the number of F ligands that Cl replaces, n", "about": "These values are gathered from the members' own records, and the series may have further members that aren't given here. A pair of members is compared in the methods that have both. The methods disagree on it if two put it in opposite orders, each by more than any stated margin, and it's otherwise too close to tell if one is within that margin. Signs are counted likewise. A percentage is null where the mean size is within the margin. Agreement between methods doesn't show that they're right.", "quantities": [{"quantity": "the vertical ionisation energy, in eV", "methods_and_checks": ["Single points in PySCF, in a triple-zeta basis with diffuse functions (quadruple zeta for CCSD(T)), on ωB97X-D3(BJ) structures, with a shared spin–orbit shift and, unless the value is vertical, zero-point energy. A member may never have been made. The check that follows covers only the members that are marked as within it. On 24 measured vertical ionisation energies of transition metals' compounds (d⁰ and d¹⁰ halides and oxides, metallocenes and two carbonyls), ωB97M-V is off by a mean of 0.22 eV (2.3%), which passes the limit of 5% that was set beforehand, as do its trends."], "members": [{"member": "ZrF3", "note": "It's within the check.", "ωB97M-V": 8.15, "PBE0-D3(BJ)": 8.24, "r²SCAN-D4": 8.16, "B2GP-PLYP-D3(BJ)": 8.19, "CCSD(T)": 8.19}, {"member": "ZrF2Cl", "note": "It's within the check.", "ωB97M-V": 8.15, "PBE0-D3(BJ)": 8.19, "r²SCAN-D4": 8.12, "B2GP-PLYP-D3(BJ)": 8.16, "CCSD(T)": 8.17}, {"member": "ZrFCl2", "note": "It's within the check.", "ωB97M-V": 8.13, "PBE0-D3(BJ)": 8.13, "r²SCAN-D4": 8.06, "B2GP-PLYP-D3(BJ)": 8.1, "CCSD(T)": 8.13}, {"member": "ZrCl3", "note": "It's within the check.", "ωB97M-V": 8.09, "PBE0-D3(BJ)": 8.06, "r²SCAN-D4": 8.0, "B2GP-PLYP-D3(BJ)": 8.03, "CCSD(T)": 8.08}], "agreement": {"margin": 0.05, "all methods": {"on_each_member's_sign": {"agree": 4, "disagree": 0}, "on_each_pair's_order": {"agree": 2, "disagree": 0, "too_close_to_tell": 4}}, "PBE0-D3(BJ) against ωB97M-V": {"on_each_member's_sign": {"agree": 4, "disagree": 0}, "on_each_pair's_order": {"agree": 2, "disagree": 0, "too_close_to_tell": 4}, "mean_difference": 0.025, "mean_absolute_difference_as_percent_of_the_mean_size": 0.5, "mean_absolute_difference_in_changes_between_members_as_percent_of_their_mean_size": null}, "r²SCAN-D4 against ωB97M-V": {"on_each_member's_sign": {"agree": 4, "disagree": 0}, "on_each_pair's_order": {"agree": 2, "disagree": 0, "too_close_to_tell": 4}, "mean_difference": -0.045, "mean_absolute_difference_as_percent_of_the_mean_size": 0.6, "mean_absolute_difference_in_changes_between_members_as_percent_of_their_mean_size": null}, "B2GP-PLYP-D3(BJ) against ωB97M-V": {"on_each_member's_sign": {"agree": 4, "disagree": 0}, "on_each_pair's_order": {"agree": 2, "disagree": 0, "too_close_to_tell": 4}, "mean_difference": -0.01, "mean_absolute_difference_as_percent_of_the_mean_size": 0.4, "mean_absolute_difference_in_changes_between_members_as_percent_of_their_mean_size": null}, "CCSD(T) against ωB97M-V": {"on_each_member's_sign": {"agree": 4, "disagree": 0}, "on_each_pair's_order": {"agree": 2, "disagree": 0, "too_close_to_tell": 4}, "mean_difference": 0.0125, "mean_absolute_difference_as_percent_of_the_mean_size": 0.2, "mean_absolute_difference_in_changes_between_members_as_percent_of_their_mean_size": null}}}, {"quantity": "the adiabatic ionisation energy, in eV", "methods_and_checks": ["Single points in PySCF, in a triple-zeta basis with diffuse functions (quadruple zeta for CCSD(T)), on ωB97X-D3(BJ) structures, with a shared spin–orbit shift and, unless the value is vertical, zero-point energy. A member may never have been made. Each ion has the lowest form that any start reached. Other isomers weren't searched for, and may lie lower. The check that follows covers only the members that are marked as within it. On 23 measured adiabatic ionisation energies of transition metals' compounds (small oxides, carbonyls, Cp compounds and three monofluorides), ωB97M-V is off by a mean of 0.22 eV (2.9%), which passes the limit of 5% that was set beforehand, as do its trends."], "members": [{"member": "ZrF3", "ωB97M-V": 7.88, "PBE0-D3(BJ)": 7.91, "r²SCAN-D4": 7.85, "B2GP-PLYP-D3(BJ)": 7.94, "CCSD(T)": 7.93}, {"member": "ZrF2Cl", "ωB97M-V": 7.91, "PBE0-D3(BJ)": 7.9, "r²SCAN-D4": 7.85, "B2GP-PLYP-D3(BJ)": 7.93, "CCSD(T)": 7.95}, {"member": "ZrFCl2", "ωB97M-V": 7.91, "PBE0-D3(BJ)": 7.87, "r²SCAN-D4": 7.82, "B2GP-PLYP-D3(BJ)": 7.89, "CCSD(T)": 7.93}, {"member": "ZrCl3", "ωB97M-V": 7.89, "PBE0-D3(BJ)": 7.81, "r²SCAN-D4": 7.77, "B2GP-PLYP-D3(BJ)": 7.83, "CCSD(T)": 7.88}], "agreement": {"margin": 0.05, "all methods": {"on_each_member's_sign": {"agree": 4, "disagree": 0}, "on_each_pair's_order": {"agree": 0, "disagree": 0, "too_close_to_tell": 6}}, "PBE0-D3(BJ) against ωB97M-V": {"on_each_member's_sign": {"agree": 4, "disagree": 0}, "on_each_pair's_order": {"agree": 0, "disagree": 0, "too_close_to_tell": 6}, "mean_difference": -0.025, "mean_absolute_difference_as_percent_of_the_mean_size": 0.5, "mean_absolute_difference_in_changes_between_members_as_percent_of_their_mean_size": null}, "r²SCAN-D4 against ωB97M-V": {"on_each_member's_sign": {"agree": 4, "disagree": 0}, "on_each_pair's_order": {"agree": 0, "disagree": 0, "too_close_to_tell": 6}, "mean_difference": -0.075, "mean_absolute_difference_as_percent_of_the_mean_size": 0.9, "mean_absolute_difference_in_changes_between_members_as_percent_of_their_mean_size": null}, "B2GP-PLYP-D3(BJ) against ωB97M-V": {"on_each_member's_sign": {"agree": 4, "disagree": 0}, "on_each_pair's_order": {"agree": 0, "disagree": 0, "too_close_to_tell": 6}, "mean_difference": 0.0, "mean_absolute_difference_as_percent_of_the_mean_size": 0.5, "mean_absolute_difference_in_changes_between_members_as_percent_of_their_mean_size": null}, "CCSD(T) against ωB97M-V": {"on_each_member's_sign": {"agree": 4, "disagree": 0}, "on_each_pair's_order": {"agree": 0, "disagree": 0, "too_close_to_tell": 6}, "mean_difference": 0.025, "mean_absolute_difference_as_percent_of_the_mean_size": 0.4, "mean_absolute_difference_in_changes_between_members_as_percent_of_their_mean_size": null}}}, {"quantity": "the adiabatic electron affinity, in eV", "methods_and_checks": ["Single points in PySCF, in a triple-zeta basis with diffuse functions (quadruple zeta for CCSD(T)), on ωB97X-D3(BJ) structures, with a shared spin–orbit shift and, unless the value is vertical, zero-point energy. A member may never have been made. Each ion has the lowest form that any start reached. Other isomers weren't searched for, and may lie lower. The check that follows covers only the members that are marked as within it. On 36 measured adiabatic electron affinities of transition metals' compounds (mostly oxides and carbonyls, with only two halides), ωB97M-V is off by a mean of 0.20 eV (9.8%), which passes the limit of 12% that was set beforehand, as do its trends."], "members": [{"member": "ZrF3", "ωB97M-V": 1.01, "PBE0-D3(BJ)": 0.9, "r²SCAN-D4": 0.83, "B2GP-PLYP-D3(BJ)": 1.02, "CCSD(T)": 1.12}, {"member": "ZrF2Cl", "ωB97M-V": 1.15, "PBE0-D3(BJ)": 1.01, "r²SCAN-D4": 0.94, "B2GP-PLYP-D3(BJ)": 1.13, "CCSD(T)": 1.24}, {"member": "ZrFCl2", "note": "The methods disagree on the spin of ZrFCl2⁻: the triplet is lower in r²SCAN-D4, by up to 0.02 eV. The relaxed ZrFCl2⁻ is taken as the singlet in every method.", "ωB97M-V": 1.3, "PBE0-D3(BJ)": 1.12, "r²SCAN-D4": 1.05, "B2GP-PLYP-D3(BJ)": 1.25, "CCSD(T)": 1.36}, {"member": "ZrCl3", "note": "The methods disagree on the spin of ZrCl3⁻: the triplet is lower in PBE0-D3(BJ), by up to 0.02 eV. The relaxed ZrCl3⁻ is taken as the singlet in every method. In the reference determinant of B2GP-PLYP-D3(BJ), ZrCl3⁻ is a mixture of spins (⟨S²⟩ is 0.62, against 0.00 for a pure singlet), which makes B2GP-PLYP-D3(BJ) less sure.", "ωB97M-V": 1.42, "PBE0-D3(BJ)": 1.29, "r²SCAN-D4": 1.28, "B2GP-PLYP-D3(BJ)": 1.3, "CCSD(T)": 1.45}], "agreement": {"margin": 0.05, "all methods": {"on_each_member's_sign": {"agree": 4, "disagree": 0}, "on_each_pair's_order": {"agree": 5, "disagree": 0, "too_close_to_tell": 1}}, "PBE0-D3(BJ) against ωB97M-V": {"on_each_member's_sign": {"agree": 4, "disagree": 0}, "on_each_pair's_order": {"agree": 6, "disagree": 0}, "mean_difference": -0.14, "mean_absolute_difference_as_percent_of_the_mean_size": 11.5, "mean_absolute_difference_in_changes_between_members_as_percent_of_their_mean_size": 15.9}, "r²SCAN-D4 against ωB97M-V": {"on_each_member's_sign": {"agree": 4, "disagree": 0}, "on_each_pair's_order": {"agree": 6, "disagree": 0}, "mean_difference": -0.195, "mean_absolute_difference_as_percent_of_the_mean_size": 16.0, "mean_absolute_difference_in_changes_between_members_as_percent_of_their_mean_size": 26.1}, "B2GP-PLYP-D3(BJ) against ωB97M-V": {"on_each_member's_sign": {"agree": 4, "disagree": 0}, "on_each_pair's_order": {"agree": 5, "disagree": 0, "too_close_to_tell": 1}, "mean_difference": -0.045, "mean_absolute_difference_as_percent_of_the_mean_size": 4.1, "mean_absolute_difference_in_changes_between_members_as_percent_of_their_mean_size": 30.4}, "CCSD(T) against ωB97M-V": {"on_each_member's_sign": {"agree": 4, "disagree": 0}, "on_each_pair's_order": {"agree": 6, "disagree": 0}, "mean_difference": 0.0725, "mean_absolute_difference_as_percent_of_the_mean_size": 5.9, "mean_absolute_difference_in_changes_between_members_as_percent_of_their_mean_size": 19.6}}}, {"quantity": "the peak of the total cross section for ionisation by electrons, in Å²", "methods_and_checks": ["The binary-encounter-Bethe (BEB) model, on PySCF's Hartree–Fock orbitals with its threshold moved to DFT's ionisation energy, or on G₀W₀'s levels from ωB97X-D3(BJ). Both have core potentials beyond Ne. On 1 measured peak cross section of a transition metal's compound, BEB on Hartree–Fock's levels is off by 0.30 Å² (2.0%), but that is too few to judge."], "members": [{"member": "ZrF3", "BEB on Hartree–Fock's levels": 6.55, "BEB on G₀W₀'s levels": 7.85}, {"member": "ZrF2Cl", "BEB on Hartree–Fock's levels": 8.61, "BEB on G₀W₀'s levels": 9.96}, {"member": "ZrFCl2", "BEB on Hartree–Fock's levels": 10.8, "BEB on G₀W₀'s levels": 12.3}, {"member": "ZrCl3", "BEB on Hartree–Fock's levels": 13.1, "BEB on G₀W₀'s levels": 14.7}], "agreement": {"BEB on G₀W₀'s levels against BEB on Hartree–Fock's levels": {"on_each_member's_sign": {"agree": 4, "disagree": 0}, "on_each_pair's_order": {"agree": 6, "disagree": 0}, "mean_difference": 1.44, "mean_absolute_difference_as_percent_of_the_mean_size": 14.7, "mean_absolute_difference_in_changes_between_members_as_percent_of_their_mean_size": 4.8}}}, {"quantity": "the mean static electronic polarisability, in Å³", "methods_and_checks": ["ωB97M-V without its VV10 term, in PySCF, with all electrons in x2c-TZVPPall and diffuse functions. The polarisability is the electronic part alone, from the dipole in small static fields. The check that follows covers only the members that are marked as within it. On 16 measured polarisabilities (of hydrides, halides, three metallocenes and OsO4), ωB97M-V is off by a mean of 0.31 Å³ (3.6%), which passes the limit of 6% that was set beforehand, as do its trends."], "members": [{"member": "ZrF3", "ωB97M-V": 6.65}, {"member": "ZrF2Cl", "ωB97M-V": 8.51}, {"member": "ZrFCl2", "ωB97M-V": 10.5}, {"member": "ZrCl3", "ωB97M-V": 12.7}]}]}